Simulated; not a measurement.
{"formula": "Cd2(AsO4)F", "space_group": "C2/c", "property": "refractive index and optical absorption", "method": {"name": "r²SCAN by independent particles, moved to HSE06's gap, without excitons, local fields, phonons or spin–orbit coupling", "program": "dft", "known_error": "In our tests on 54 crystals with direct gaps over 1.2 eV, it missed the refractive index measured below the gap by 3% on average, while Abbe numbers were about a quarter too high, and absorption near the edge was often only half the measured."}, "notes": ["The onsets share the error of HSE06's gap. In our tests on 31 oxides and halides of Zn, Cd, Ga, In, Ge, Sn or Sb, HSE06's gap was nearly always narrower than the measured one, by 0.55 eV on average.", "The remaining notes are on the crystal's structure and ground state.", "The gap in r²SCAN is typically 20 to 30% too narrow, by our tests."], "structure": {"cell": {"a": 14.292, "b": 6.872, "c": 10.762, "beta": 120.62}, "sites": [["Cd", "8f", 0.0513, 0.2413, 0.4893], ["Cd", "8f", 0.153, 0.395, 0.8478], ["As", "8f", 0.1771, 0.0929, 0.3073], ["O", "8f", 0.0824, 0.0332, 0.1365], ["O", "8f", 0.1305, 0.2872, 0.3565], ["O", "8f", 0.1937, 0.0879, 0.9228], ["O", "8f", 0.2049, 0.3508, 0.6846], ["F", "8f", 0.0114, 0.4156, 0.8894]], "relaxed_in": "r²SCAN", "starting_structure": "a measured one from the Crystallography Open Database"}, "values": {"refractive_index_at_long_wavelengths": 1.76, "electronic_permittivity": 3.08, "refractive_index_at_589_nm": 1.78, "refractive_index_at_589_nm_by_polarisation": {"at 9° from a": 1.77, "along b": 1.78, "nearly perpendicular to the ab plane": 1.79}, "birefringence_at_long_wavelengths": 0.02, "birefringence_at_589_nm": 0.022, "abbe_number": 39, "onset_of_direct_absorption_at_1_per_μm_eV": 4.45, "onset_above_band_gap_eV": 0.76, "onset_of_direct_absorption_at_10_per_μm_eV": 5.26, "direct_absorption_at_589_nm_per_μm": 0, "efficiency_of_an_ideal_solar_cell_0.5_μm_thick_by_direct_absorption_percent": 0.0}, "ground_state": {"method": "r²SCAN", "program": "dft", "energy_above_hull_meV_per_atom": 0, "magnetic_order": "none"}, "notes_on_the_results": {"notes": ["Every transition is moved up by 1.17 eV, which makes the least direct gap 3.89 eV, as in HSE06. The band gap in HSE06 is 3.69 eV, and without phonons nothing is absorbed between the two.", "The transition across r²SCAN's least direct gap, at Γ, is forbidden or nearly so: its Kane energy 2|p|²/m is under 0.01 eV. The first transition at that point whose mean Kane energy is 1 eV or more lies 0.76 eV higher.", "Direct absorption that is under 1 per μm, but can still matter in a thick piece, begins at the least direct gap of 3.89 eV.", "Some polarisation reaches 1 per μm at 4.37 eV, and at 4.60 eV all of them do, a spread of 0.23 eV. The first polarisation lies nearly perpendicular to the ab plane and the last along b, 90° apart."]}, "run_times": {"this_property": ["HSE06 single point with band energies (32 atoms, 30 k-points, bands at 4 k-points): 71 s on 16 vCPUs (AMD EPYC).", "r²SCAN single point with independent-particle optics (32 atoms, 45 k-points, 269 bands, k·p interpolation between the k-points): 57 s on 16 vCPUs (AMD EPYC).", "r²SCAN single point with independent-particle optics (32 atoms, 45 k-points, 1 k-point for the optics, 51 empty bands): 18 s on 16 vCPUs (AMD EPYC).", "Together these used 39 vCPU-minutes."]}}